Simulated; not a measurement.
{"material": "AlN with Mg on 12.5% of the cation sites and Hf on 12.5% of the cation sites, with the dopants in quasi-random arrangement 3, stress-free", "series": ["AlN with 6 Mg on cation sites and 6 Hf on cation sites, in a cell of 48 formula units, stress-free: the dopants' arrangement changes", "AlN with n Mg on cation sites and n Hf on cation sites, in a cell of 48 formula units, with the dopants in quasi-random arrangement 3, stress-free: the number n changes"], "method": "Plane-wave PAW DFT in our DFT code, with static nuclei, in a neutral periodic cell of 48 formula units, Al36Mg6Hf6N48. Structures were searched with the learned potential PET-MAD, which also proposed the steps, and relaxed on r²SCAN+rVV10's forces at the k-point (¼, ¼, ¼). Values in r²SCAN, PBEsol and LDA are each relaxed again in that functional, on its own lattice, and HSE06's are single points on the r²SCAN+rVV10 structures. Energies, gaps and charges are taken on four k-points that include Γ, after a search for lower electronic states, which also tries spin in the main method, and in the others if the gap is narrow. A gap is between the last filled and the first empty level there, a defect's included. The smooth cutoff is centred at 570 eV, or 510 eV in HSE06. The cell's size and c/a are free, and it keeps its hexagonal or cubic shape. The cations are in one fixed quasi-random arrangement. Coordinations are Hoppe's effective ones, with their weighted bond lengths. The layered structure is the wurtzite's own cell, relaxed with each column's mean buckling held at zero, so it needn't be a minimum. Rock salt and zinc blende have a quasi-random arrangement of their own. Two cells' levels are lined up by the mean electrostatic potential at their N atoms. There is no vibrational, surface or interface energy.", "known_errors": ["The checks against measurements give mean differences, for r²SCAN+rVV10 unless another method is named. Our marks were set beforehand. A value's is in brackets, and changes between compositions or stresses have to be within 50% of their size, with 80% going the right way.", "The lattice constant a, against AlScN and GaScN films: 0.8% off on 13 values (mark 1%); the changes are 31% off; 9 of 9 go the right way. This met our marks.", "The ratio c/a, against AlScN, AlBN, GaScN and ZnMgO films: 0.9% off on 20 values (mark 1.5%); the changes are 33% off; 12 of 12 go the right way. This met our marks.", "The HSE06 gap, against AlScN, AlBN, AlYN and ZnMgO films: 12% off on 13 values (mark 10%); the changes are 39% off; 7 of 8 go the right way. This missed our marks.", "The dopant's share past which rock salt is lower than wurtzite, against where it first appears in films: 33% off on 4 values (mark 25%). This missed our marks. It's 49% against 35 to 40% in AlScN, 37% against 58% in ZnMgO, and 19% against 30% in AlCrN.", "Other dopants weren't checked, nor the effects of vacancies or strain.", "VASP's r²SCAN+rVV10 differs by 1% on 7 energies (of 339 meV per formula unit on average).", "In undoped crystals, on 33 energies (of 350 meV per formula unit on average), the differences from the RPA are 3% for r²SCAN+rVV10, 5% for r²SCAN, 9% for PBEsol, 6% for LDA and 4% for HSE06.", "A doped cell's stress-free phases are searched twice, the second time harder. So a lower form may remain.", "Another quasi-random arrangement of the dopants changed 36 energies between phases by 5% on average, and 27 meV per formula unit at most."], "energy_over_the_wurtzite_phase_meV_per_formula_unit": {"layered hexagonal (held flat)": {"r²SCAN+rVV10": 115.6, "r²SCAN": 125.7, "PBEsol": 85.8, "LDA": 80.0, "HSE06": 114.3, "methods_agree_on_the_sign": "yes"}, "rock salt": {"r²SCAN+rVV10": 188.7, "r²SCAN": 232.5, "PBEsol": 110.8, "LDA": 95.4, "HSE06": 189.3, "methods_agree_on_the_sign": "yes"}, "zinc blende": {"r²SCAN+rVV10": 100.9, "r²SCAN": 100.4, "PBEsol": 94.5, "LDA": 97.4, "HSE06": 105.7, "methods_agree_on_the_sign": "yes"}}, "lowest_of_these": {"r²SCAN+rVV10": "wurtzite", "r²SCAN": "wurtzite", "PBEsol": "wurtzite", "LDA": "wurtzite", "HSE06": "wurtzite"}, "changes": {"from": "AlN with Mg on 12.5% of the cation sites and Hf on 12.5% of the cation sites, stress-free", "the wurtzite phase's own energy, in meV per formula unit": {"r²SCAN+rVV10": -18.6, "r²SCAN": -18.6, "PBEsol": -18.1, "LDA": -18.7, "HSE06": -18.2, "methods_agree_on_the_sign": "yes"}, "the layered hexagonal (held flat) phase's energy over the wurtzite phase's, in meV per formula unit": {"r²SCAN+rVV10": 5.0, "r²SCAN": 4.9, "PBEsol": 4.8, "LDA": 5.4, "HSE06": 4.3, "methods_agree_on_the_sign": "yes"}, "the rock salt phase's energy over the wurtzite phase's, in meV per formula unit": {"r²SCAN+rVV10": 35.0, "r²SCAN": 34.8, "PBEsol": 33.2, "LDA": 34.8, "HSE06": 34.3, "methods_agree_on_the_sign": "yes"}, "the zinc blende phase's energy over the wurtzite phase's, in meV per formula unit": {"r²SCAN+rVV10": 48.7, "r²SCAN": 48.7, "PBEsol": 46.7, "LDA": 48.3, "HSE06": 48.2, "methods_agree_on_the_sign": "yes"}, "the wurtzite phase's gap, in eV": {"r²SCAN+rVV10": 0.68, "r²SCAN": 0.68, "PBEsol": 0.61, "LDA": 0.63, "HSE06": 0.68, "methods_agree_on_the_sign": "yes"}, "the wurtzite phase's last filled and first empty levels, in eV": {"HSE06": [-0.32, 0.37]}}, "phases": {"wurtzite": {"search": "PET-MAD relaxed 51 starts, of which 51 kept this phase, and r²SCAN+rVV10 refined 2.", "r²SCAN+rVV10": {"a_A": 3.202, "c_A": 5.018, "c_over_a": 1.567, "mean_u": 0.3875, "least_and_most_buckling_of_a_column_A": [0.4, 0.64], "volume_per_cation_site_A3": 22.28, "by_element": {"Al": {"coordination": 4.0, "bond_A": 1.902, "bader_charge_e": 2.5}, "Mg": {"coordination": 4.0, "bond_A": 2.047, "bader_charge_e": 1.69}, "Hf": {"coordination": 4.0, "bond_A": 2.033, "bader_charge_e": 2.32}, "N": {"coordination": 3.9, "bond_A": 1.928, "bader_charge_e": -2.37}}}, "r²SCAN": {"a_A": 3.206, "c_A": 5.029}, "PBEsol": {"a_A": 3.211, "c_A": 5.02}, "LDA": {"a_A": 3.185, "c_A": 4.976}, "gap_eV": {"r²SCAN+rVV10": 3.17, "r²SCAN": 3.19, "PBEsol": 2.72, "LDA": 2.7, "HSE06": 3.97}}, "layered hexagonal (held flat)": {"r²SCAN+rVV10": {"a_A": 3.382, "c_A": 4.244, "c_over_a": 1.255, "mean_u": 0.5, "least_and_most_buckling_of_a_column_A": [0.0, 0.0], "volume_per_cation_site_A3": 21.02, "by_element": {"Al": {"coordination": 4.5, "bond_A": 1.96, "bader_charge_e": 2.52}, "Mg": {"coordination": 4.8, "bond_A": 2.09, "bader_charge_e": 1.71}, "Hf": {"coordination": 4.8, "bond_A": 2.075, "bader_charge_e": 2.34}, "N": {"coordination": 4.5, "bond_A": 1.987, "bader_charge_e": -2.4}}}, "r²SCAN": {"a_A": 3.386, "c_A": 4.252}, "PBEsol": {"a_A": 3.393, "c_A": 4.243}, "LDA": {"a_A": 3.367, "c_A": 4.201}, "gap_eV": {"r²SCAN+rVV10": 2.38, "r²SCAN": 2.41, "PBEsol": 1.98, "LDA": 1.93, "HSE06": 3.16}, "last_filled_and_first_empty_levels'_shifts_from_the_wurtzite_phase_eV": {"HSE06": [0.69, -0.13]}}, "rock salt": {"search": "PET-MAD relaxed 51 starts, of which 51 kept this phase, and r²SCAN+rVV10 refined 2.", "r²SCAN+rVV10": {"a_A": 4.159, "volume_per_cation_site_A3": 17.99, "by_element": {"Al": {"coordination": 5.8, "bond_A": 2.047, "bader_charge_e": 2.53}, "Mg": {"coordination": 5.9, "bond_A": 2.138, "bader_charge_e": 1.71}, "Hf": {"coordination": 5.9, "bond_A": 2.137, "bader_charge_e": 2.4}, "N": {"coordination": 5.8, "bond_A": 2.068, "bader_charge_e": -2.41}}}, "r²SCAN": {"a_A": 4.165}, "PBEsol": {"a_A": 4.166}, "LDA": {"a_A": 4.131}, "gap_eV": {"r²SCAN+rVV10": 2.32, "r²SCAN": 2.35, "PBEsol": 1.82, "LDA": 1.76, "HSE06": 3.06}, "last_filled_and_first_empty_levels'_shifts_from_the_wurtzite_phase_eV": {"HSE06": [0.4, -0.52]}}, "zinc blende": {"search": "PET-MAD relaxed 51 starts, of which 51 kept this phase, and r²SCAN+rVV10 refined 2.", "r²SCAN+rVV10": {"a_A": 4.478, "volume_per_cation_site_A3": 22.45, "by_element": {"Al": {"coordination": 3.9, "bond_A": 1.9, "bader_charge_e": 2.49}, "Mg": {"coordination": 3.9, "bond_A": 2.058, "bader_charge_e": 1.69}, "Hf": {"coordination": 4.0, "bond_A": 2.035, "bader_charge_e": 2.29}, "N": {"coordination": 3.8, "bond_A": 1.927, "bader_charge_e": -2.36}}}, "r²SCAN": {"a_A": 4.484}, "PBEsol": {"a_A": 4.487}, "LDA": {"a_A": 4.45}, "gap_eV": {"r²SCAN+rVV10": 1.95, "r²SCAN": 1.98, "PBEsol": 1.53, "LDA": 1.52, "HSE06": 2.65}, "last_filled_and_first_empty_levels'_shifts_from_the_wurtzite_phase_eV": {"HSE06": [0.4, -0.92]}}}, "r²SCAN+rVV10_structure_of_the_wurtzite_phase": {"cell_A": [[9.606, 0.0, 0.0], [0.0, 11.093, 0.0], [0.0, 0.0, 10.036]], "fractional_positions": {"Al": "0.0000 0.0018 0.0002; 0.1636 0.2466 0.0002; 0.0013 0.1611 0.2503; 0.1693 0.4040 0.2533; 0.9957 0.9995 0.5017; 0.1639 0.2516 0.5019; 0.0015 0.1642 0.7511; 0.1663 0.4127 0.7514; 0.0065 0.4953 0.9931; 0.0040 0.4975 0.5088; 0.1621 0.7466 0.5136; 0.9956 0.6655 0.7574; 0.1644 0.9213 0.7557; 0.3297 0.0094 0.0046; 0.4974 0.2475 0.0000; 0.3364 0.1727 0.2450; 0.4936 0.4114 0.2543; 0.5030 0.2525 0.5024; 0.3321 0.1692 0.7539; 0.4926 0.4118 0.7461; 0.3254 0.4897 0.9984; 0.5092 0.9258 0.2503; 0.3300 0.4957 0.5049; 0.3313 0.6619 0.7514; 0.5008 0.9239 0.7496; 0.8371 0.2432 0.9955; 0.6731 0.0053 0.5011; 0.8347 0.2431 0.5072; 0.6665 0.1687 0.7495; 0.8393 0.4111 0.7467; 0.8406 0.7569 0.9959; 0.6665 0.6724 0.2573; 0.8288 0.9260 0.2516; 0.6645 0.4990 0.5078; 0.6730 0.6708 0.7454; 0.8367 0.9162 0.7512", "Mg": "0.1632 0.7542 0.9843; 0.1636 0.9240 0.2428; 0.5059 0.7481 0.5100; 0.6729 0.0069 0.9966; 0.6632 0.1627 0.2502; 0.8325 0.7533 0.5005", "Hf": "0.0005 0.6673 0.2466; 0.3313 0.0026 0.4895; 0.4987 0.7583 0.9829; 0.3369 0.6634 0.2541; 0.8301 0.4122 0.2521; 0.6645 0.4952 0.9819", "N": "0.9876 0.0055 0.1871; 0.1650 0.2450 0.1913; 0.0026 0.1670 0.4429; 0.1647 0.4142 0.4434; 0.0007 0.0016 0.6916; 0.1665 0.2491 0.6920; 0.0012 0.1664 0.9395; 0.1650 0.4105 0.9405; 0.0108 0.4888 0.1863; 0.1719 0.7497 0.1892; 0.0104 0.6565 0.4479; 0.1551 0.9072 0.4526; 0.0021 0.4981 0.6972; 0.1651 0.7495 0.7059; 0.9890 0.6559 0.9476; 0.1688 0.9333 0.9424; 0.3461 0.0096 0.1976; 0.4921 0.2584 0.1871; 0.3328 0.1828 0.4375; 0.4994 0.4177 0.4459; 0.3324 0.0039 0.6942; 0.4965 0.2494 0.6919; 0.3307 0.1713 0.9428; 0.4840 0.4096 0.9346; 0.3290 0.4864 0.1906; 0.5088 0.7575 0.1926; 0.3224 0.6604 0.4560; 0.5111 0.9220 0.4413; 0.3302 0.4966 0.6928; 0.4999 0.7511 0.7199; 0.3345 0.6495 0.9422; 0.4861 0.9321 0.9347; 0.6679 0.9926 0.1950; 0.8445 0.2468 0.1852; 0.6668 0.1720 0.4575; 0.8349 0.4126 0.4573; 0.6686 0.0012 0.6953; 0.8373 0.2481 0.6952; 0.6662 0.1849 0.9368; 0.8466 0.4087 0.9411; 0.6521 0.5047 0.1880; 0.8237 0.7553 0.1893; 0.6682 0.6513 0.4385; 0.8340 0.9292 0.4403; 0.6661 0.4973 0.7050; 0.8361 0.7499 0.7028; 0.6802 0.6718 0.9367; 0.8481 0.9137 0.9365"}}, "run_times": ["one phase's search with PET-MAD, and its r²SCAN+rVV10 relaxations in our DFT code, 6 runs (96 atoms): 103 to 232 s each on 8 vCPUs (AMD EPYC, AMD EPYC 9755, Intel Xeon).", "one route's r²SCAN+rVV10 relaxations and elastic bands in our DFT code, with starts and steps from PET-MAD (96 atoms): 763 s on 8 vCPUs (AMD EPYC 9755).", "r²SCAN+rVV10 single points in our DFT code, with a search for lower electronic states and Bader charges (96 atoms): 680 s on 8 vCPUs (AMD EPYC 9755).", "the phases, bands and saddle relaxed again in r²SCAN, in our DFT code, with steps from PET-MAD (96 atoms): 599 s on 8 vCPUs (AMD EPYC 9755).", "r²SCAN single points in our DFT code, with a search for lower electronic states (96 atoms): 303 s on 8 vCPUs (AMD EPYC 9755).", "the phases, bands and saddle relaxed again in PBEsol, in our DFT code, with steps from PET-MAD (96 atoms): 347 s on 8 vCPUs (AMD EPYC 9755).", "PBEsol single points in our DFT code, with a search for lower electronic states (96 atoms): 91 s on 8 vCPUs (AMD EPYC 9755).", "the phases, bands and saddle relaxed again in LDA, in our DFT code, with steps from PET-MAD (96 atoms): 328 s on 8 vCPUs (AMD EPYC 9755).", "LDA single points in our DFT code, with a search for lower electronic states (96 atoms): 86 s on 8 vCPUs (AMD EPYC 9755).", "HSE06 single points in our DFT code, with a search for lower electronic states (96 atoms): 37 s on one H100."]}